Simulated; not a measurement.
{"formula": "La5Rh2Pd2", "space_group": "Cmce", "property": "electric field gradients and quadrupole couplings", "method": {"name": "r²SCAN", "program": "our DFT code", "known_error": "In our tests on 74 crystals, 83 quadrupole couplings of various elements lay typically 10% from the measured ones, and within 25% four times in five, though small ones can be far off."}, "notes": ["The gradients are for atoms at rest. Vzz is the tensor's principal value of largest size. A coupling is the size of eQVzz/h, for the isotope's tabulated quadrupole moment Q (Stone, IAEA, INDC(NDS)-0833, 2021). A site's number counts its element's sites in the structure's order.", "The gradient at Pd is what is left of large parts that cancel. In our repeats of gradients over 0.3 × 10²¹ V/m² that passed our other checks, our DFT code's and VASP's sizes differed by over a quarter at 3 of 36 sites of Pd and 12 of 55 of Pt."], "caution": "Some of these results are doubtful; see the notes after them.", "structure": {"cell": {"a": 15.138, "b": 7.909, "c": 7.812}, "sites": [["La", "4a", 0, 0, 0], ["La", "16g", 0.1334, 0.1739, 0.3328], ["Rh", "8f", 0, 0.1343, 0.6326], ["Pd", "8d", 0.2081, 0, 0]], "relaxed_in": "r²SCAN", "starting_structure": "a calculated one from the Alexandria database"}, "values": {"sites": {"La1": {"Vzz_1e21_V_per_m2": 0.68, "asymmetry": 0.54, "Vzz_axis": "at 26° to its shortest bond (to Rh)", "isotope": "139La", "quadrupole_coupling_size_MHz": 3.4, "highest_NQR_line_MHz": 0.706}, "La2": {"Vzz_1e21_V_per_m2": -3.34, "asymmetry": 0.4, "Vzz_axis": "at 90° to its shortest bond (to Rh)", "isotope": "139La", "quadrupole_coupling_size_MHz": 16.6, "highest_NQR_line_MHz": 3.51}, "Rh": {"Vzz_1e21_V_per_m2": -5.89, "asymmetry": 0.36}, "Pd": {"Vzz_1e21_V_per_m2": -4.52, "asymmetry": 0.08, "isotope": "105Pd", "quadrupole_coupling_size_MHz": 72.1, "highest_NQR_line_MHz": 21.6}}}, "ground_state": {"method": "r²SCAN", "program": "our DFT code", "energy_above_hull_meV_per_atom": 39, "magnetic_order": "none"}, "notes_on_the_results": {"notes": ["At Rh and Pd, a coarser mesh of k-points may change the gradient by up to a quarter, or by 0.04 × 10²¹ V/m² where it is small."]}, "run_times": {"this_property": ["Our DFT code, r²SCAN single point with electric field gradients, 2 runs (18 atoms): 19 s (200 k-points) and 48 s (448 k-points) on 16 vCPUs (Intel Xeon)."]}}